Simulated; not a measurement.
{"material": "amorphous Zn₆₃Sn₂₂In₁₅ oxide", "nominal_atomic_percent": {"In": 6.54, "O": 56.43, "Sn": 9.59, "Zn": 27.45}, "how_its_cells_were_made": "The learned potential PET-MAD-S 1.6 cooled 6 melts of about 99 atoms (starting temperature 3000 to 4000 K) at 66 to 87 K/ps, with its pressure corrected to DFT's, to 45% of their starting temperature, and then to 300 K in a few ps. VASP, in r²SCAN+rVV10 without spin, then relaxed each glass's atoms and volume at 0 K. Springs kept the hot anions from pairing. So fast a quench leaves more disorder than a real glass has, and the composition may really crystallise or unmix.", "cell": "Number 2 of 6. One cell's values scatter about the glass's.", "atoms_in_the_cell": {"In": 6, "O": 54, "Sn": 9, "Zn": 27}, "structure": {"method": "A learned potential's quench, last relaxed in r²SCAN+rVV10 by our DFT code.", "cubic_cell_side_angstrom": 10.714, "positions_angstrom": {"In": [[7.51, 5.95, 7.34], [9.89, 6.54, 5.24], [1.97, 9.68, 7.91], [1.16, 2.45, 2.82], [10.52, 7.47, 2.49], [0.11, 4.66, 7.68]], "O": [[10.0, 9.62, 2.65], [0.01, 5.54, 3.42], [1.7, 9.98, 0.77], [6.06, 4.28, 0.23], [9.21, 4.66, 6.18], [7.66, 1.72, 8.88], [6.74, 9.38, 2.01], [7.15, 1.52, 1.0], [6.47, 10.49, 6.45], [5.82, 8.38, 4.77], [7.62, 0.73, 3.46], [0.98, 5.97, 6.25], [2.64, 3.32, 3.96], [4.84, 1.61, 8.94], [8.94, 5.91, 8.93], [8.71, 3.7, 0.39], [0.81, 5.61, 9.35], [0.73, 10.53, 6.53], [6.16, 9.6, 9.54], [10.33, 1.18, 0.49], [5.49, 6.42, 2.59], [0.58, 8.2, 4.53], [4.4, 0.25, 3.87], [10.04, 2.78, 8.22], [9.84, 1.42, 5.32], [1.12, 7.03, 0.84], [6.4, 5.46, 5.46], [8.58, 7.25, 3.65], [9.87, 2.73, 2.99], [1.48, 0.43, 3.67], [4.5, 10.57, 1.2], [7.98, 4.4, 3.02], [5.32, 2.55, 2.87], [0.87, 8.41, 9.12], [2.02, 1.02, 8.75], [4.3, 2.67, 6.38], [9.23, 8.78, 10.56], [8.79, 9.69, 5.13], [1.67, 3.27, 6.91], [7.38, 2.64, 5.72], [5.73, 7.27, 7.46], [3.65, 6.72, 10.21], [3.34, 6.13, 4.92], [3.02, 3.71, 9.71], [3.56, 9.26, 9.28], [6.46, 7.05, 10.41], [3.36, 8.44, 2.8], [3.21, 8.88, 6.4], [6.65, 4.18, 8.02], [3.38, 5.07, 1.61], [2.63, 1.7, 1.54], [8.65, 7.49, 6.65], [0.87, 3.95, 1.14], [9.3, 6.32, 0.95]], "Sn": [[5.95, 0.63, 2.33], [0.02, 10.17, 4.68], [9.77, 4.55, 1.88], [10.25, 7.13, 9.94], [3.2, 2.56, 8.11], [2.12, 5.18, 0.05], [5.05, 7.87, 9.19], [7.91, 0.77, 5.41], [2.87, 10.36, 2.39]], "Zn": [[6.88, 3.4, 1.75], [3.78, 3.26, 1.99], [8.89, 1.41, 1.9], [4.61, 9.76, 5.44], [7.28, 8.61, 6.05], [5.33, 8.33, 2.83], [10.43, 9.97, 0.7], [2.3, 8.3, 10.59], [7.05, 6.0, 3.65], [5.82, 3.79, 6.22], [5.11, 5.89, 0.74], [7.74, 5.36, 10.42], [4.97, 6.8, 5.67], [4.49, 0.08, 10.04], [9.24, 2.2, 9.95], [2.11, 7.53, 5.57], [7.36, 8.77, 0.21], [1.57, 1.23, 10.65], [6.54, 0.32, 8.32], [2.16, 4.57, 5.36], [3.5, 6.39, 3.03], [8.85, 3.5, 4.6], [8.23, 3.04, 7.51], [8.16, 9.12, 3.28], [6.19, 2.94, 9.58], [4.07, 2.11, 4.53], [0.33, 1.66, 6.96]]}}, "density": {"method": "The volume that VASP's r²SCAN+rVV10 gave after the learned potential's quench.", "known_error": "It was 4% from the measured density (root mean square) in 45 oxide glasses and dense films.", "g_per_cm3": 5.92}, "thermal_conductivity": {"method": "Calculated by the harmonic theory of Allen and Feldman, in r²SCAN+rVV10 without spin, by our plane-wave PAW DFT code. That relaxed the cell's atoms again at its volume, to 0.003 eV/Å, and found its force constants by perturbation theory, at 500 eV and Γ. They were interpolated to 4×4×4 wavevectors, with the long-ranged forces of the Born charges. A mode's diffusivity sums its couplings to the others by the heat flux, and we gave that sum's delta function a Gaussian's standard deviation of 1 meV, which is four spacings of the lower half of the modes. The modes have Bose–Einstein statistics, and the structure is frozen at every temperature. Anharmonicity, the long free paths of sound waves, any electrons' heat and a film's interfaces are left out.", "known_error": "It usually reads low, and it failed its check on films. For about 55 bulk oxide glasses at room temperature, it gave a median 0.8 of the measured value, and 0.65 to 1.1 for eight in ten. About a quarter of those were measured as diffusivities, which we multiplied by our own heat capacities. For 19 oxide and nitride films the median was 0.8 too, but that range was 0.5 to 1.6, and it predicted the changes between one laboratory's films no better than assuming none. In–Zn and In–Ga–Zn oxides read 0.45 to 0.75, and no oxide of Hf or Zr could be checked. Other temperatures are nearly unchecked, and the cold values can be much lower still, as Si₃N₄'s was at 100 K.", "at_300_k_w_per_m_k": 0.775, "along_x_y_and_z_at_300_k_w_per_m_k": [0.796, 0.801, 0.73], "by_temperature_w_per_m_k": {"100 K": 0.452, "150 K": 0.585, "200 K": 0.674, "250 K": 0.734, "300 K": 0.775, "400 K": 0.825, "500 K": 0.852, "600 K": 0.868}}, "dielectric_response": {"method": "Perturbation theory in r²SCAN+rVV10 by our DFT code, on a shifted 2×2×2 mesh, with the ions' part from the harmonic modes at Γ. One soft mode can dominate that part in a cell.", "known_error": "These weren't themselves checked against measurements. In 356 oxide cells both constants were a median 2% above those of a method in VASP, whose static constant erred by about 25% against measured oxides. That one was 1.6 to 1.8 times too high for five of nine films with much La or Zr, and only 0.4 to 0.6 of the four highest measured constants, those of Nb₂O₅, SrTa₂O₆, LaLuO₃ and a bismuth borate.", "electronic_dielectric_constant": 4.2, "static_dielectric_constant": 13.1, "mean_born_charges_e": {"In": 3.18, "O": -2.06, "Sn": 3.88, "Zn": 2.13}}, "run_times": ["r²SCAN+rVV10 relaxation, perturbation theory with a field and Allen–Feldman sums in our DFT code (96 atoms): 635 s on 16 vCPUs (AMD EPYC)."]}